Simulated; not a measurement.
{"formula": "Y2ScRu", "space_group": "Imm2", "property": "Bader charges", "method": {"name": "r²SCAN, with Bader's analysis of the density", "program": "our DFT code", "known_error": "In our tests on over 100 crystals, our DFT code's and VASP's mean charges of an element differed by 0.01 e in the median, and by about 0.3 e at most, in perchlorates, where our DFT code's match a calculation with all the electrons."}, "notes": ["Sites are numbered by element in the order of the structure's list, and are given only where an element's atoms differ by 0.05 e or more.", "A Bader charge is not an oxidation state: in a salt it's usually smaller, and in an alloy it also counts how the atoms share the space.", "Our own script averages the atoms' charges, and gives any maximum of the density on a bond between two like atoms of a non-metal or metalloid to those atoms.", "Electrons between the atoms, as in an electride, count as an atom's unless the density has a maximum there."], "structure": {"cell": {"a": 3.485, "b": 5.196, "c": 10.715}, "sites": [["Y", "2a", 0, 0, 0], ["Y", "2b", 0, 0.5, 0.1997], ["Sc", "2a", 0, 0, 0.3915], ["Ru", "2b", 0, 0.5, 0.7091]], "relaxed_in": "r²SCAN", "starting_structure": "a calculated one from the Alexandria database"}, "values": {"mean_charges_e": {"Y": 0.98, "Sc": 0.89, "Ru": -2.81}, "charges_of_unlike_sites_e": {"Y1": 0.93, "Y2": 1.04}, "mean_basin_volumes_Å3": {"Y": 21.4, "Sc": 17.0, "Ru": 36.7}, "electrons_outside_the_atoms_per_formula_unit": 0.04}, "ground_state": {"method": "r²SCAN", "program": "our DFT code", "energy_above_hull_meV_per_atom": 90, "magnetic_order": "none"}, "notes_on_the_results": {"notes": ["The density has maxima away from the nuclei, whose 0.04 electrons per formula unit belong to no atom.", "The remaining notes are on the crystal's structure and ground state.", "Another structure of this formula, one from Alexandria in space group Pnma, lies 70 meV per atom below the crystal."]}, "run_times": {"this_property": ["Our DFT code, r²SCAN single point with Bader charges (4 atoms, 2,560 k-points): 94 s on 4 vCPUs (Intel Xeon)."]}}